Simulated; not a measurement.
{"formula": "C19H11Br2NO", "space_group": "P-1", "property": "orbital make-up of the electronic states", "method": {"name": "r²SCAN+rVV10, with Löwdin's projections of the states", "program": "our DFT code", "known_error": "In our tests on 61 crystals, our DFT code and VASP agreed within 0.05 eV on a centre and 1 point on a share nine times in ten, but another choice of orbitals often changes a share by 10 to 60% of itself, and typically moves a centre by 0.1 eV, or by 0.3 for an early metal's d and 0.7 for a metal's p."}, "notes": ["Our DFT code projects the states on free atoms' orbitals, made orthogonal by Löwdin's method, and our own script averages over energy, so counts and shares are approximate.", "A shell's centre is the mean energy of the middle 80% of its filled states, over all its element's atoms, and its marks are the means around their 10% and 90% points. Its count includes its share of the bonds, so a formally empty shell has one too.", "Energies are from the valence-band top, and states are counted down to −12 eV. A shell may have gaps between its marks, so its centre is a mean and needn't be a level. Weight in a distant band can pull a mark far out, and the centre too.", "The shares of the highest filled and the lowest empty state are means over any states that are degenerate with them. Those within 0.3 eV can differ, since a flatter band nearby can outweigh that state.", "The rest of the states lies in shells that aren't named, such as most elements' outer s, or in no orbital, as between the atoms.", "These states are calculated without spin–orbit coupling, which would split Br 4p.", "The remaining notes are on the crystal's structure and ground state.", "In a crystal of molecules, the gap in r²SCAN+rVV10 was typically 35 to 45% narrower than by G₀W₀ in our tests."], "caution": "Some of these results are doubtful; see the notes after them.", "values": {"filled_shells": {"C 2p": {"electrons_per_atom": 2.8, "centre_eV": -5.02, "lower_mark_eV": -9.7, "upper_mark_eV": -1.1}, "H 1s": {"electrons_per_atom": 0.7, "centre_eV": -6.03, "lower_mark_eV": -10.0, "upper_mark_eV": -3.4}, "O 2p": {"electrons_per_atom": 4.6, "centre_eV": -3.65, "lower_mark_eV": -6.9, "upper_mark_eV": -1.1}, "N 2p": {"electrons_per_atom": 3.3, "centre_eV": -6.18, "lower_mark_eV": -10.8, "upper_mark_eV": -1.0}, "Br 4p": {"electrons_per_atom": 5.0, "centre_eV": -2.56, "lower_mark_eV": -5.6, "upper_mark_eV": -1.1}}, "shares_within_0.3_eV_of_the_valence_band_top_percent": {"C 2p": 68, "Br 4p": 15, "N 2p": 12, "O 2p": 4, "the rest": 1}, "shares_within_0.3_eV_of_the_conduction_band_bottom_percent": {"C 2p": 77, "O 2p": 16, "N 2p": 1, "Br 4p": 1, "H 1s": 1, "the rest": 5}, "shares_of_the_highest_filled_state_percent": {"C 2p": 68, "N 2p": 14, "Br 4p": 14, "O 2p": 3, "the rest": 1}, "shares_of_the_lowest_empty_state_percent": {"C 2p": 76, "O 2p": 17, "H 1s": 1, "N 2p": 1, "the rest": 5}}, "structure": {"cell": {"a": 7.155, "b": 11.103, "c": 11.31, "alpha": 61.5, "beta": 78.64, "gamma": 72.29}, "sites": [["C", "2i", 0.016, 0.2707, 0.1001], ["C", "2i", 0.0799, 0.3475, 0.9679], ["C", "2i", 0.1314, 0.23, 0.2049], ["C", "2i", 0.2194, 0.7505, 0.2931], ["C", "2i", 0.2232, 0.61, 0.3386], ["C", "2i", 0.235, 0.8044, 0.3787], ["C", "2i", 0.2482, 0.2701, 0.5214], ["C", "2i", 0.244, 0.5215, 0.4757], ["C", "2i", 0.2549, 0.3732, 0.5559], ["C", "2i", 0.2585, 0.3855, 0.9402], ["C", "2i", 0.2575, 0.716, 0.5151], ["C", "2i", 0.2624, 0.5745, 0.5624], ["C", "2i", 0.2721, 0.1334, 0.6229], ["C", "2i", 0.2795, 0.3393, 0.6899], ["C", "2i", 0.3085, 0.0969, 0.754], ["C", "2i", 0.3099, 0.2672, 0.1778], ["C", "2i", 0.3118, 0.2001, 0.7892], ["C", "2i", 0.3226, 0.479, 0.8021], ["C", "2i", 0.3723, 0.3465, 0.0458], ["H", "2i", -0.0097, 0.3797, 0.886], ["H", "2i", 0.082, 0.169, 0.3083], ["H", "2i", 0.1239, 0.7569, 0.8781], ["H", "2i", 0.2144, 0.5692, 0.2705], ["H", "2i", 0.2241, 0.2965, 0.4194], ["H", "2i", 0.2332, 0.9149, 0.3381], ["H", "2i", 0.277, 0.7543, 0.5822], ["H", "2i", 0.3335, -0.0126, 0.8289], ["H", "2i", 0.34, 0.1699, 0.8913], ["H", "2i", 0.4012, 0.2349, 0.2588], ["H", "2i", 0.5089, 0.3784, 0.0239], ["O", "2i", 0.4026, 0.5708, 0.7802], ["N", "2i", 0.2796, 0.4643, 0.6945], ["Br", "2i", 0.1947, 0.8753, 0.1065], ["Br", "2i", 0.2498, 0.9898, 0.5843]], "relaxed_in": "r²SCAN+rVV10", "starting_structure": "a measured one from the Crystallography Open Database"}, "ground_state": {"method": "r²SCAN+rVV10", "program": "our DFT code", "energy_above_hull_meV_per_atom": 252, "magnetic_order": "none"}, "notes_on_the_results": {"notes": ["What a shell has below the lowest energy that is counted, as in the 2s bands of N, O and F, is left out, so its count can be short. That limit may run through a band here, so the marks and centres of H 1s and N 2p may depend on it.", "The remaining notes are on the crystal's structure and ground state.", "Its volume ends 6% smaller than in the measured structure from which it began. The calculation leaves out thermal and zero-point expansion."]}, "run_times": {"this_property": ["Our DFT code, r²SCAN+rVV10 single point with density of states (68 atoms, 36 k-points, 288-point k-mesh for the density of states): 2.8 min on 16 vCPUs (AMD EPYC)."]}}